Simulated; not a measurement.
{"material": "amorphous B₀.₉Si₀.₁O₁.₅₅ on 4H-SiC", "family": "amorphous insulators on GaN and silicon carbide", "design": {"channel": "4H-SiC", "host": "B", "guest": "Si", "share": 0.1, "nitrogen": 0}, "what": "one cell of amorphous B₀.₉Si₀.₁O₁.₅₅", "formula": "B46O79Si5", "method": "Quenched from the melt with the learned potential PET-MAD, which also gave the vibrations, and relaxed with its cell in r²SCAN (our DFT code). The gap with vibrations is from one snapshot, so its difference from the gap at rest is noisy. A gap is at Γ. It passes over one filled level for every 20 anions, and up to as many empty ones that are spread over fewer than ten atoms. The optical permittivity is from r²SCAN in VASP.", "check_against_measurements": {"summary": "Barriers for holes were compared with 18 photoemission values from three groups, mostly of simple oxides on GaN. A change of insulator within one group's values was 0.63 eV off, against 1.03 eV for predicting no change, but among the metal oxides alone it was hardly better than predicting no change. Barriers for electrons failed the same check (1.6 eV off, no better than no change), and oxynitrides, the interface's own dipole and the other properties are unchecked.", "properties": {"barrier for holes": {"bar": "missed, with an error in a change of 0.63 eV, where 0.5 was allowed and predicting no change gives 1.03", "least_change_taken_as_resolved": "0.65 eV"}}, "failed": {"barrier for electrons": "an error in a change of 1.63 eV, against a bar of 0.50 and 1.60 for predicting no change"}}, "known_limit": "Against 12 measured cases on GaN and SiC, ten of this method's conduction edges were within about 0.8 eV, as often high as low. MgO's was about 3 eV too low, and that of an oxide of Al and Ti 1.5 eV too high. So a change in the barrier for electrons between insulators was no better than predicting none.", "caveats": ["By our own rule, a cell is partly crystallised if its cations' strongest Bragg peak is over half a perfect crystal's. Glassy ones have 0.15 to 0.4 of it, and some lie between.", "The hybrid's gaps of these glasses can miss those of real films by about 2 eV either way. Silica's is 9.9 eV against a measured 8.9 (Afanas'ev and Stesmans, 2000), and MgO's barriers on GaN are 2.3 eV for holes and 0.1 for electrons, against a measured 1.2 and 2.8 (Supardan and colleagues, 2019)."], "quench_ps": 13.8, "partly_crystallised": false, "density_g_cm3": 1.532, "optical_permittivity_zz": 1.917, "gap_ev": {"r2scan": 6.683, "hse06": 7.689, "dielectric_dependent_pbe0": 11.126, "dielectric_dependent_pbe0_with_vibrations": 10.665}, "cations": {"B": {"anions_around": 2.978, "median_bond_angstrom": 1.365}, "Si": {"anions_around": 4.0, "median_bond_angstrom": 1.614}}, "largest_force_left_ev_angstrom": 0.041, "structure_from_learned_potential": {"lattice_angstrom": [[12.581, 0.0, 0.0], [0.0, 12.581, 0.0], [0.0, 0.0, 12.581]], "sites_fractional": [["B", 0.9929, 0.9229, 0.5814], ["B", 0.509, 0.5343, 0.2455], ["B", 0.434, 0.0799, 0.4978], ["O", 0.0879, 0.5319, 0.0925], ["O", 0.6367, 0.5031, 0.4949], ["B", 0.1364, 0.7398, 0.348], ["B", 0.394, 0.4416, 0.6403], ["B", 0.2288, 0.4932, 0.913], ["O", 0.088, 0.9759, 0.5866], ["O", 0.4286, 0.1628, 0.8986], ["O", 0.8121, 0.391, 0.882], ["B", 0.331, 0.6217, 0.558], ["O", 0.4989, 0.9959, 0.9603], ["O", 0.4069, 0.656, 0.4854], ["O", 0.0119, 0.1965, 0.6869], ["O", 0.7983, 0.2703, 0.307], ["O", 0.2333, 0.6145, 0.1772], ["B", 0.4197, 0.5921, 0.3999], ["B", 0.7321, 0.3482, 0.2727], ["O", 0.3468, 0.5362, 0.6204], ["B", 0.0726, 0.3926, 0.8441], ["O", 0.3031, 0.469, 0.8384], ["O", 0.8233, 0.5958, 0.8534], ["O", 0.112, 0.2911, 0.8511], ["O", 0.9777, 0.4131, 0.7964], ["B", 0.4811, 0.0701, 0.8836], ["O", 0.909, 0.124, 0.3257], ["O", 0.388, 0.358, 0.5716], ["O", 0.9059, 0.7612, 0.8087], ["Si", 0.7107, 0.7981, 0.5681], ["O", 0.9889, 0.7947, 0.0257], ["O", 0.5897, 0.5436, 0.1754], ["O", 0.1689, 0.8382, 0.0437], ["B", 0.0671, 0.2458, 0.195], ["O", 0.3863, 0.3054, 0.0124], ["O", 0.7299, 0.3805, 0.1704], ["B", 0.8633, 0.0374, 0.2794], ["O", 0.8423, 0.9454, 0.3306], ["O", 0.1255, 0.4758, 0.8869], ["B", 0.3639, 0.2071, 0.975], ["B", 0.8486, 0.3444, 0.5068], ["O", 0.881, 0.0339, 0.9941], ["B", 0.8484, 0.6981, 0.8761], ["B", 0.435, 0.9363, 0.024], ["O", 0.4406, 0.4486, 0.2381], ["O", 0.9663, 0.5784, 0.3768], ["O", 0.4152, 0.1846, 0.5142], ["B", 0.4408, 0.9371, 0.3747], ["B", 0.8498, 0.9108, 0.4335], ["B", 0.3697, 0.2519, 0.5849], ["O", 0.8365, 0.0504, 0.1738], ["B", 0.8897, 0.5275, 0.4331], ["Si", 0.2205, 0.1236, 0.1211], ["B", 0.8856, 0.8049, 0.7119], ["O", 0.4034, 0.888, 0.2878], ["B", 0.6109, 0.0711, 0.7297], ["O", 0.6127, 0.8769, 0.5959], ["O", 0.4994, 0.023, 0.5649], ["B", 0.4136, 0.8448, 0.1911], ["O", 0.2374, 0.7478, 0.3078], ["O", 0.0011, 0.1162, 0.8782], ["O", 0.3579, 0.7557, 0.1626], ["O", 0.1425, 0.3079, 0.2433], ["Si", 0.8156, 0.5037, 0.9448], ["O", 0.4755, 0.4422, 0.9162], ["B", 0.3654, 0.4313, 0.3149], ["O", 0.1828, 0.1135, 0.7649], ["B", 0.9789, 0.0381, 0.9486], ["B", 0.1938, 0.9589, 0.5886], ["O", 0.7861, 0.7957, 0.6715], ["B", 0.2424, 0.9179, 0.0553], ["B", 0.986, 0.6279, 0.2833], ["O", 0.4499, 0.429, 0.7332], ["O", 0.2827, 0.1828, 0.2178], ["O", 0.7059, 0.5113, 0.0097], ["O", 0.24, 0.8628, 0.5676], ["O", 0.1216, 0.768, 0.4519], ["O", 0.835, 0.88, 0.0947], ["O", 0.9061, 0.2645, 0.5512], ["O", 0.4003, 0.0338, 0.4045], ["B", 0.9221, 0.2487, 0.6565], ["O", 0.0556, 0.7111, 0.2811], ["O", 0.9682, 0.8578, 0.6647], ["O", 0.9633, 0.27, 0.2149], ["O", 0.3511, 0.5065, 0.3919], ["O", 0.2627, 0.0416, 0.61], ["Si", 0.6444, 0.4514, 0.1035], ["B", 0.8911, 0.2217, 0.2788], ["O", 0.309, 0.3404, 0.318], ["O", 0.6954, 0.0902, 0.686], ["B", 0.5428, 0.9281, 0.5324], ["B", 0.7023, 0.5894, 0.5045], ["B", 0.2015, 0.7698, 0.5273], ["O", 0.6642, 0.3964, 0.3447], ["O", 0.4748, 0.896, 0.116], ["O", 0.517, 0.8876, 0.4346], ["B", 0.8804, 0.3628, 0.8033], ["B", 0.4734, 0.3713, 0.9969], ["O", 0.6639, 0.6803, 0.547], ["O", 0.2247, 0.9956, 0.1307], ["O", 0.7407, 0.3473, 0.5121], ["O", 0.9316, 0.9449, 0.4954], ["O", 0.0577, 0.9662, 0.9719], ["O", 0.557, 0.3653, 0.0639], ["O", 0.8059, 0.5871, 0.4688], ["O", 0.8519, 0.29, 0.7298], ["O", 0.3315, 0.9175, 0.9945], ["B", 0.4089, 0.4488, 0.8308], ["B", 0.2466, 0.2772, 0.2585], ["O", 0.9173, 0.5128, 0.0227], ["O", 0.3022, 0.2183, 0.6645], ["B", 0.9813, 0.5484, 0.1023], ["O", 0.5244, 0.0528, 0.7846], ["O", 0.9377, 0.5936, 0.1914], ["B", 0.275, 0.7065, 0.214], ["O", 0.9059, 0.423, 0.4562], ["B", 0.8804, 0.8059, 0.0302], ["B", 0.2487, 0.1246, 0.679], ["B", 0.1906, 0.5644, 0.091], ["B", 0.8503, 0.9867, 0.088], ["O", 0.2759, 0.1537, 0.009], ["O", 0.0965, 0.1638, 0.1287], ["O", 0.2386, 0.6766, 0.5678], ["O", 0.7744, 0.8402, 0.465], ["O", 0.4947, 0.6101, 0.323], ["B", 0.0682, 0.8666, 0.015], ["O", 0.2561, 0.5403, 0.0072], ["B", 0.6795, 0.4126, 0.4511], ["O", 0.8196, 0.7372, 0.9741], ["Si", 0.0769, 0.1789, 0.7966]]}, "structure_after_r2scan": {"lattice_angstrom": [[12.567, -0.124, 0.492], [-0.124, 12.65, 0.202], [0.492, 0.202, 12.991]], "sites_fractional": [["B", 0.9802, 0.9295, 0.5566], ["B", 0.4914, 0.5205, 0.2463], ["B", 0.4323, 0.0681, 0.4878], ["O", 0.0975, 0.5869, 0.0689], ["O", 0.6501, 0.5044, 0.4958], ["B", 0.1361, 0.7279, 0.3552], ["B", 0.3678, 0.4158, 0.6414], ["B", 0.2382, 0.4538, 0.9531], ["O", 0.0844, 0.9645, 0.5488], ["O", 0.4804, 0.1728, 0.9028], ["O", 0.8331, 0.4442, 0.8907], ["B", 0.2908, 0.585, 0.5633], ["O", 0.5157, 0.9904, 0.9436], ["O", 0.3641, 0.6156, 0.4825], ["O", 0.0116, 0.2212, 0.692], ["O", 0.8325, 0.3343, 0.2796], ["O", 0.2417, 0.6272, 0.1717], ["B", 0.3877, 0.5553, 0.4003], ["B", 0.7408, 0.3819, 0.2589], ["O", 0.3025, 0.4978, 0.6234], ["B", 0.096, 0.3413, 0.895], ["O", 0.2935, 0.4539, 0.8577], ["O", 0.8284, 0.6482, 0.8657], ["O", 0.1255, 0.2459, 0.8585], ["O", 0.0109, 0.3943, 0.8637], ["B", 0.5293, 0.0798, 0.8849], ["O", 0.8743, 0.1594, 0.3214], ["O", 0.3802, 0.3343, 0.5757], ["O", 0.8694, 0.8256, 0.8082], ["Si", 0.6995, 0.7985, 0.5704], ["O", 0.984, 0.8054, 0.0234], ["O", 0.5693, 0.549, 0.1725], ["O", 0.1681, 0.8444, 0.006], ["B", 0.0841, 0.2314, 0.1802], ["O", 0.4034, 0.3072, 0.0018], ["O", 0.7149, 0.396, 0.1603], ["B", 0.8386, 0.0673, 0.2833], ["O", 0.8082, 0.9807, 0.3428], ["O", 0.1521, 0.3877, 0.9693], ["B", 0.3994, 0.2065, 0.9703], ["B", 0.839, 0.3575, 0.5285], ["O", 0.8711, 0.0373, 0.0052], ["B", 0.834, 0.7532, 0.8826], ["B", 0.44, 0.9428, 0.0123], ["O", 0.4411, 0.4228, 0.2432], ["O", 0.9713, 0.5575, 0.3736], ["O", 0.4039, 0.1698, 0.5017], ["B", 0.4536, 0.9241, 0.3745], ["B", 0.8328, 0.932, 0.4329], ["B", 0.3588, 0.2287, 0.5781], ["O", 0.8285, 0.0685, 0.1786], ["B", 0.8908, 0.538, 0.4471], ["Si", 0.2381, 0.111, 0.104], ["B", 0.8584, 0.8324, 0.7039], ["O", 0.4335, 0.8745, 0.2876], ["B", 0.6865, 0.0413, 0.754], ["O", 0.5979, 0.8721, 0.6009], ["O", 0.4918, 0.0166, 0.558], ["B", 0.4134, 0.8634, 0.1888], ["O", 0.239, 0.7407, 0.3135], ["O", 0.9705, 0.1046, 0.8592], ["O", 0.3473, 0.7835, 0.1597], ["O", 0.1525, 0.2741, 0.246], ["Si", 0.8252, 0.5524, 0.9528], ["O", 0.4776, 0.4468, 0.8918], ["B", 0.3627, 0.392, 0.318], ["O", 0.1498, 0.0808, 0.7395], ["B", 0.963, 0.0379, 0.9431], ["B", 0.1809, 0.9347, 0.5764], ["O", 0.7703, 0.7867, 0.668], ["B", 0.2476, 0.9119, 0.0298], ["B", 0.992, 0.6212, 0.2875], ["O", 0.4255, 0.4162, 0.7264], ["O", 0.2917, 0.1532, 0.2053], ["O", 0.7119, 0.5489, 0.0193], ["O", 0.2146, 0.8327, 0.5775], ["O", 0.114, 0.7408, 0.4578], ["O", 0.8466, 0.8909, 0.1235], ["O", 0.8823, 0.2777, 0.5828], ["O", 0.4112, 0.0209, 0.3971], ["B", 0.9262, 0.2819, 0.6748], ["O", 0.0581, 0.7075, 0.2897], ["O", 0.9441, 0.8729, 0.643], ["O", 0.9804, 0.2591, 0.1898], ["O", 0.3336, 0.46, 0.3946], ["O", 0.2536, 0.0117, 0.6001], ["Si", 0.6387, 0.4721, 0.097], ["B", 0.8961, 0.2506, 0.2617], ["O", 0.3169, 0.2948, 0.3169], ["O", 0.767, 0.0091, 0.7075], ["B", 0.5345, 0.9203, 0.5345], ["B", 0.7051, 0.5978, 0.5004], ["B", 0.1796, 0.7412, 0.538], ["O", 0.6747, 0.4213, 0.3376], ["O", 0.4642, 0.928, 0.1123], ["O", 0.5159, 0.8746, 0.4428], ["B", 0.9094, 0.3927, 0.8336], ["B", 0.4831, 0.3839, 0.9772], ["O", 0.6568, 0.6816, 0.5442], ["O", 0.2253, 0.9838, 0.1061], ["O", 0.743, 0.3423, 0.4878], ["O", 0.9246, 0.9599, 0.475], ["O", 0.0494, 0.977, 0.9632], ["O", 0.5634, 0.393, 0.0392], ["O", 0.8094, 0.608, 0.4582], ["O", 0.8791, 0.3461, 0.7473], ["O", 0.3456, 0.9099, 0.9775], ["B", 0.3978, 0.4413, 0.8254], ["B", 0.2551, 0.2406, 0.2558], ["O", 0.9224, 0.5694, 0.0239], ["O", 0.287, 0.1873, 0.6549], ["B", 0.9911, 0.586, 0.0976], ["O", 0.6035, 0.0833, 0.8003], ["O", 0.95, 0.5943, 0.1978], ["B", 0.2752, 0.7171, 0.2145], ["O", 0.8967, 0.4499, 0.5102], ["B", 0.8775, 0.8281, 0.0422], ["B", 0.2305, 0.0936, 0.6635], ["B", 0.201, 0.5789, 0.0905], ["B", 0.8476, 0.9971, 0.1045], ["O", 0.3159, 0.1404, 0.0018], ["O", 0.1203, 0.1636, 0.1053], ["O", 0.206, 0.6478, 0.5839], ["O", 0.7657, 0.8529, 0.4713], ["O", 0.462, 0.5889, 0.3229], ["B", 0.0655, 0.8762, 0.9992], ["O", 0.2679, 0.5191, 0.0287], ["B", 0.6894, 0.4208, 0.4408], ["O", 0.8061, 0.7886, 0.981], ["Si", 0.065, 0.1636, 0.7872]]}, "run_times": ["r²SCAN and HSE06 on the channel's crystal in our DFT code (8 atoms): 8 s on 16 vCPUs (Intel Xeon).", "melt, quench and vibrations of the glass with PET-MAD, 6 runs (130 atoms): 2,673 to 3,858 s each on 4 vCPUs (AMD EPYC).", "r²SCAN relaxation of the glass in our DFT code, 6 runs (130 atoms): 301 to 851 s each on 16 vCPUs (AMD EPYC).", "levels of the glass in our DFT code, once with HSE06 and twice with dielectric-dependent PBE0, 6 runs (130 atoms): 257 to 444 s each on 16 vCPUs (AMD EPYC).", "melt and quench of the insulator on the channel with PET-MAD, 10 runs (300 atoms): 633 to 1,899 s each on 16 vCPUs (AMD EPYC, Intel Xeon).", "r²SCAN relaxation of the stack in our DFT code, 10 runs (396 atoms): 309 to 630 s each on 16 vCPUs (Intel Xeon)."]}